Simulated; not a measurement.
{"material": "amorphous Zr₇₆Al₁₈Si₆ oxide", "family": "amorphous high-κ oxides", "design": {"base": "Zr", "second": "Si", "second_percent": 6, "third": "Al", "third_percent": 18, "fourth": null, "fourth_percent": 0, "nitrogen": 0}, "nominal_atomic_percent": {"Al": 6.19, "O": 65.64, "Si": 2.06, "Zr": 26.12}, "method": "One cell of this glass, which learned potentials quenched from the melt and DFT then relaxed. One cell's values scatter about the glass's. Springs kept the hot anions from pairing. So fast a quench leaves more disorder than a real glass has, and the composition may really crystallise or unmix. VASP then calculated the cells in r²SCAN+rVV10 at one k-point, without spin. A cell counts as relaxed if no force is over 0.15 eV/Å. A learned potential proposes how the ions follow a strain or a field, and directions in which it slides are pinned. That can leave one cell's modulus a fifth too high. The moduli are Voigt's averages, an upper bound. Neighbours are counted within 1.32 times the cation's usual distance to its three nearest anions, and their means are over the cations. The mean bond length averages each kind of bond's median. The formation energy is from the elements' crystals and molecules, whose runs had their own cutoff and k-meshes, with no correction. The electrons' responses are plain r²SCAN's. The spectrum is of independent electrons on a finer mesh, with the empty bands raised by HSE06's shift. Tauc's line is fitted where α is 30,000 to 200,000 per cm, and no gap is given where it ends well below the cells' lowest transitions. The index is at 633 nm, from ε∞ in a finite field, with that spectrum's dispersion.", "check_against_measurements": {"summary": "Against measurements on dense films and bulk glasses of oxides and oxynitrides, this method's mean error, and its root-mean-square error in a change, were: density 1% low and 5% (45 cases); Young's modulus 18% low and 21% (29 cases); index 1% high and 3% (34 cases); dielectric constant κ 3% low and 37% (76 cases); Tauc gap 13% low and 23% (31 cases, and 1 with no value). Over amorphous materials of all sorts, they were 1% high and 2% for 50 bond lengths, and 1% high and 13% for 53 coordination numbers. No formation energy or thermal conductivity was compared.", "properties": {"density": {"bar": "met", "least_change_taken_as_resolved": "12%"}, "Young's modulus": {"bar": "missed, with an error in a change of 21% (23% among films), against a bar of 11% and 64% for predicting no change", "least_change_taken_as_resolved": "26%"}, "refractive index": {"bar": "missed, with an error in a change of 4.1% among films, against a bar of 3.5% and 19% for predicting no change", "least_change_taken_as_resolved": "7%"}, "dielectric constant κ": {"bar": "missed, with an error in a change of 37% (45% among films), against a bar of 15% and 90% for predicting no change", "least_change_taken_as_resolved": "57%"}, "Tauc gap": {"bar": "missed, with an error in a change of 23%, against a bar of 9% and 39% for predicting no change", "least_change_taken_as_resolved": "26%"}, "mean bond length": {"bar": "missed, with an error in a change of 2.7% among films, against a bar of 2% and 22% for predicting no change", "least_change_taken_as_resolved": "4%"}, "mean coordination number": {"bar": "missed, with an error in a change of 13% (15% among films), against a bar of 10% and 69% for predicting no change", "least_change_taken_as_resolved": "17%"}}}, "known_limit": "In the comparison with measurements, five of nine films with much La or Zr had a calculated κ of 1.6 to 1.8 times the measured one, though two of LaLuO₃ had a third too little. So a rise in κ that comes from adding either may not be real.", "atoms_in_the_cell": {"Al": 6, "O": 65, "Si": 2, "Zr": 26}, "density_g_per_cm3": 4.958, "youngs_modulus_gpa": 120.632, "mean_coordination": 5.735, "mean_bond_length_angstrom": 2.051, "formation_energy_ev_per_atom": -3.533, "bulk_modulus_gpa": 117.769, "shear_modulus_gpa": 45.375, "failures": [], "structure_from_the_learned_potential": {"cubic_cell_side_angstrom": 10.684, "positions_angstrom": {"Al": [[8.175, 7.873, 10.294], [4.361, 1.618, 6.959], [1.645, 9.267, 0.758], [6.486, 1.427, 9.331], [3.343, 8.143, 2.975], [1.31, 4.081, 9.601]], "O": [[8.648, 5.262, 5.041], [4.513, 8.719, 4.201], [6.199, 6.219, 6.135], [5.517, 4.713, 8.97], [3.983, 5.504, 5.259], [5.456, 10.515, 9.164], [3.704, 6.29, 10.13], [7.599, 8.838, 3.668], [9.46, 6.634, 10.17], [2.332, 9.169, 9.772], [0.591, 7.882, 7.724], [10.25, 4.639, 2.58], [7.769, 5.615, 8.538], [2.531, 3.961, 0.192], [2.658, 6.514, 6.922], [5.115, 2.203, 8.419], [4.447, 6.934, 2.28], [9.611, 0.083, 3.106], [6.962, 6.771, 0.507], [0.923, 0.171, 0.373], [6.838, 1.187, 3.845], [9.319, 8.954, 9.321], [9.265, 2.736, 3.996], [5.01, 3.957, 1.024], [1.803, 6.586, 1.38], [9.956, 7.961, 4.683], [3.383, 1.326, 10.332], [8.166, 9.111, 0.978], [2.997, 9.436, 1.81], [5.175, 8.468, 0.221], [7.984, 3.372, 1.743], [0.805, 2.444, 9.074], [1.06, 5.808, 9.193], [9.094, 6.769, 2.234], [1.336, 3.112, 5.33], [1.039, 2.042, 2.459], [4.096, 3.012, 5.881], [10.507, 0.263, 8.631], [5.634, 10.007, 2.207], [6.849, 6.509, 3.527], [6.36, 3.943, 3.611], [6.997, 8.225, 8.949], [0.583, 5.505, 6.013], [10.59, 4.11, 0.152], [2.962, 4.173, 3.117], [6.22, 8.592, 6.068], [4.523, 7.748, 8.079], [2.768, 0.715, 7.318], [8.355, 10.069, 6.188], [5.387, 0.401, 6.217], [7.556, 2.987, 9.206], [0.678, 10.101, 6.02], [7.839, 0.567, 8.547], [9.301, 1.596, 0.065], [6.866, 3.658, 6.823], [2.768, 3.894, 8.286], [8.902, 7.502, 7.01], [9.422, 1.919, 6.452], [6.002, 1.467, 0.363], [2.934, 0.434, 4.757], [0.078, 8.642, 1.209], [2.835, 8.899, 6.323], [4.372, 1.634, 2.969], [9.835, 4.096, 7.744], [2.093, 7.541, 4.014]], "Si": [[2.279, 10.388, 6.066], [6.97, 4.245, 8.329]], "Zr": [[6.134, 2.549, 2.119], [9.808, 6.128, 8.233], [4.189, 3.323, 9.913], [2.524, 7.315, 8.803], [8.643, 0.88, 4.656], [10.023, 3.77, 5.62], [5.079, 0.043, 4.123], [7.745, 7.42, 5.287], [10.623, 6.016, 1.055], [1.815, 0.711, 9.286], [6.323, 7.981, 2.088], [1.057, 7.494, 5.642], [3.382, 5.324, 1.572], [8.204, 5.015, 3.083], [10.043, 2.795, 1.672], [4.674, 10.328, 0.431], [5.703, 4.418, 5.386], [5.633, 6.797, 9.579], [9.437, 2.145, 8.535], [2.539, 4.492, 6.367], [9.872, 9.419, 7.383], [4.449, 7.439, 5.999], [2.473, 2.362, 3.677], [9.464, 8.74, 2.874], [6.574, 9.761, 7.662], [9.653, 10.329, 0.029]]}}, "structure_relaxed_by_dft": {"cubic_cell_side_angstrom": 10.672, "positions_angstrom": {"Al": [[8.168, 7.865, 10.27], [4.35, 1.617, 6.952], [1.639, 9.243, 0.761], [6.486, 1.415, 9.314], [3.337, 8.127, 2.971], [1.316, 4.08, 9.61]], "O": [[8.631, 5.26, 5.034], [4.498, 8.713, 4.197], [6.183, 6.209, 6.145], [5.513, 4.699, 8.97], [3.97, 5.496, 5.251], [5.458, 10.498, 9.159], [3.708, 6.283, 10.119], [7.594, 8.831, 3.663], [9.452, 6.629, 10.147], [2.351, 9.164, 9.776], [0.599, 7.894, 7.714], [10.232, 4.659, 2.589], [7.763, 5.606, 8.514], [2.54, 3.958, 0.204], [2.645, 6.502, 6.919], [5.116, 2.192, 8.405], [4.452, 6.938, 2.274], [9.599, 0.092, 3.066], [6.967, 6.755, 0.49], [0.918, 0.155, 0.376], [6.843, 1.17, 3.836], [9.316, 8.954, 9.325], [9.256, 2.733, 3.974], [5.011, 3.955, 1.028], [1.807, 6.591, 1.376], [9.958, 7.964, 4.68], [3.375, 1.32, 10.327], [8.15, 9.094, 0.974], [2.99, 9.42, 1.814], [5.182, 8.457, 0.21], [7.977, 3.371, 1.735], [0.803, 2.454, 9.077], [1.064, 5.795, 9.171], [9.059, 6.78, 2.234], [1.335, 3.116, 5.32], [1.048, 2.048, 2.457], [4.081, 3.004, 5.866], [10.5, 0.27, 8.625], [5.627, 9.997, 2.198], [6.816, 6.5, 3.534], [6.354, 3.936, 3.598], [6.998, 8.216, 8.921], [0.562, 5.493, 6.036], [10.59, 4.126, 0.168], [2.975, 4.178, 3.121], [6.195, 8.578, 6.051], [4.507, 7.743, 8.069], [2.768, 0.713, 7.317], [8.335, 10.028, 6.167], [5.376, 0.399, 6.215], [7.551, 2.973, 9.188], [0.66, 10.13, 6.018], [7.843, 0.554, 8.528], [9.302, 1.606, 0.062], [6.846, 3.648, 6.807], [2.781, 3.879, 8.291], [8.899, 7.494, 7.004], [9.4, 1.91, 6.432], [5.984, 1.473, 0.351], [2.931, 0.434, 4.752], [0.072, 8.612, 1.208], [2.81, 8.889, 6.317], [4.374, 1.626, 2.968], [9.818, 4.078, 7.733], [2.111, 7.506, 4.026]], "Si": [[2.266, 10.387, 6.061], [6.959, 4.236, 8.316]], "Zr": [[6.133, 2.546, 2.116], [9.801, 6.106, 8.215], [4.193, 3.3, 9.914], [2.528, 7.312, 8.802], [8.646, 0.873, 4.65], [10.009, 3.76, 5.607], [5.081, 0.039, 4.122], [7.731, 7.418, 5.289], [10.603, 6.035, 1.056], [1.8, 0.715, 9.281], [6.331, 7.975, 2.071], [1.051, 7.469, 5.642], [3.394, 5.326, 1.569], [8.182, 5.016, 3.075], [10.032, 2.8, 1.686], [4.655, 10.314, 0.425], [5.693, 4.42, 5.372], [5.634, 6.787, 9.558], [9.43, 2.142, 8.523], [2.534, 4.485, 6.377], [9.859, 9.415, 7.381], [4.426, 7.431, 5.983], [2.485, 2.366, 3.679], [9.461, 8.735, 2.877], [6.555, 9.75, 7.641], [9.628, 10.323, 0.051]]}}, "run_times": ["melt and quench on the learned potential PET-MAD-S 1.6 (with VASP's single points, to correct its pressure), 6 runs (99 atoms): 3,775 to 8,749 s each on 4 vCPUs (AMD EPYC, Intel Xeon).", "r²SCAN+rVV10 relaxation in VASP, 6 runs (99 atoms): 194 to 811 s each on 16 vCPUs (AMD EPYC, Intel Xeon).", "r²SCAN response to a field in VASP, 4 runs (99 atoms): 1,444 to 2,459 s each on 16 vCPUs (AMD EPYC, Intel Xeon).", "r²SCAN+rVV10 force constants in VASP, 4 runs (99 atoms): 615 to 932 s each on 16 vCPUs (AMD EPYC, Intel Xeon).", "r²SCAN+rVV10 elastic constants in VASP, 4 runs (99 atoms): 598 to 1,149 s each on 16 vCPUs (AMD EPYC, Intel Xeon).", "HSE06 levels in VASP, 4 runs (99 atoms): 165 to 228 s each on 16 vCPUs (AMD EPYC, Intel Xeon).", "r²SCAN optical spectrum in VASP, 4 runs (99 atoms): 600 to 857 s each on 16 vCPUs (AMD EPYC, Intel Xeon).", "r²SCAN+rVV10 elastic constants in VASP, with no result, 2 runs: 830 to 972 s each on 16 vCPUs (AMD EPYC)."]}